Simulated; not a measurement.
{"formula": "Sr2Ag2TeSeF2", "space_group": "P4mm", "property": "band gap", "method": {"name": "HSE06, without phonons or spin–orbit coupling, but for the values that name the coupling", "program": "dft", "known_error": "In our tests on 80 compounds of Cu or Ag, HSE06 missed the measured gap by 0.35 eV on average, and was usually too narrow."}, "notes": ["The change that spin–orbit coupling makes to the gap is from HSE06 made self-consistent with it."], "structure": {"cell": {"a": 4.245, "c": 9.521}, "sites": [["Ag", "2c", 0.5, 0, 0], ["Sr", "1a", 0, 0, 0.3356], ["Sr", "1b", 0.5, 0.5, 0.6172], ["Te", "1a", 0, 0, 0.794], ["Se", "1b", 0.5, 0.5, 0.1902], ["F", "2c", 0.5, 0, 0.4791]], "relaxed_in": "r²SCAN", "starting_structure": "a calculated one from the Open Quantum Materials Database"}, "values": {"band_gap_eV": 1.93, "gap_type": "direct", "valence_top_at": "Γ", "conduction_bottom_at": "Γ", "least_direct_gap_eV": 1.93, "band_gap_with_spin_orbit_eV": 1.73, "least_direct_gap_with_spin_orbit_eV": 1.73}, "ground_state": {"method": "r²SCAN", "program": "dft", "energy_above_hull_meV_per_atom": 17, "band_gap_eV": 1.51, "band_gap_with_spin_orbit_eV": 1.35, "magnetic_order": "none"}, "run_times": {"this_property": ["HSE06 single point, 2 runs (8 atoms): 10 s (32 k-points) and 12 s (64 k-points) on 16 vCPUs (AMD EPYC).", "HSE06+SOC single point (8 atoms, 32 k-points): 54 s on 16 vCPUs (AMD EPYC).", "Together these used 20 vCPU-minutes."]}}